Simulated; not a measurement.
{"material": "amorphous Y₅₀Zr₅₀ oxide", "nominal_atomic_percent": {"O": 63.64, "Y": 18.18, "Zr": 18.18}, "how_its_cells_were_made": "The learned potential PET-MAD-S 1.6 cooled 6 melts of about 99 atoms (starting temperature 3700 to 4300 K) at 92 to 280 K/ps, with its pressure corrected to DFT's, to 45% of their starting temperature, and then to 300 K in a few ps. VASP, in r²SCAN+rVV10 without spin, then relaxed each glass's atoms and volume at 0 K. Springs kept the hot anions from pairing. So fast a quench leaves more disorder than a real glass has, and the composition may really crystallise or unmix.", "cells": 6, "density": {"method": "The volume that VASP's r²SCAN+rVV10 gave after the learned potential's quench.", "known_error": "It was 4% from the measured density (root mean square) in 45 oxide glasses and dense films.", "g_per_cm3": 5.35}, "thermal_conductivity": {"method": "Calculated by the harmonic theory of Allen and Feldman, in r²SCAN+rVV10 without spin, by our plane-wave PAW DFT code. That relaxed each cell's atoms again at its volume, to 0.003 eV/Å, and found its force constants by perturbation theory, at 500 eV and Γ. They were interpolated to 4×4×4 wavevectors, with the long-ranged forces of the Born charges. A mode's diffusivity sums its couplings to the others by the heat flux, and we gave that sum's delta function a Gaussian's standard deviation of 1.1 meV, which is four spacings of the lower half of the modes. The modes have Bose–Einstein statistics, and the structure is frozen at every temperature. Anharmonicity, the long free paths of sound waves, any electrons' heat and a film's interfaces are left out.", "known_error": "It usually reads low, and it failed its check on films. For about 55 bulk oxide glasses at room temperature, it gave a median 0.8 of the measured value, and 0.65 to 1.1 for eight in ten. About a quarter of those were measured as diffusivities, which we multiplied by our own heat capacities. For 19 oxide and nitride films the median was 0.8 too, but that range was 0.5 to 1.6, and it predicted the changes between one laboratory's films no better than assuming none. In–Zn and In–Ga–Zn oxides read 0.45 to 0.75, and no oxide of Hf or Zr could be checked. Other temperatures are nearly unchecked, and the cold values can be much lower still, as Si₃N₄'s was at 100 K.", "numerical_tests": "In tests on three to fourteen oxide cells each, other k-points, a higher cutoff or HSE06 moved the value at 300 K by under 2%. Twice the atoms moved Al₂O₃'s by 2%, and SiO₂'s by −1 ± 8%. VASP's force constants, with our own sum, agreed within 3% in two cells.", "at_300_k_w_per_m_k": 0.985, "its_standard_error_over_the_cells": 0.02, "by_cell_at_300_k_w_per_m_k": {"1": 0.965, "2": 1.02, "3": 1.04, "4": 1.0, "5": 0.968, "6": 0.924}, "thermal_diffusivity_at_300_k_mm2_per_s": 0.405, "by_temperature_w_per_m_k": {"100 K": 0.5, "150 K": 0.698, "200 K": 0.832, "250 K": 0.923, "300 K": 0.985, "400 K": 1.06, "500 K": 1.1, "600 K": 1.12}}, "minimum_thermal_conductivity": {"method": "Cahill and Pohl's formula, for comparison, with the speeds of sound from Voigt's averages of VASP's r²SCAN+rVV10 elastic constants. For those a learned potential proposed how the ions follow a strain.", "known_error": "For about 75 oxides and nitrides, the value at 300 K was a median 1.0 times the measured one, and 0.7 to 1.6 for eight in ten. Such cells' Young's moduli average about a fifth under the measured ones, so the speeds are probably a tenth low.", "longitudinal_and_transverse_speeds_km_per_s": [5.89, 3.02], "at_300_k_w_per_m_k": 1.0, "at_high_temperature_w_per_m_k": 1.2}, "thermodynamics": {"method": "Our harmonic sums over the same r²SCAN+rVV10 modes of our DFT code, at constant volume.", "known_error": "They weren't checked against measurements. They leave out anharmonicity, expansion, the glass transition and the configurational entropy.", "heat_capacity_j_per_g_k": {"100 K": 0.184, "150 K": 0.286, "200 K": 0.362, "250 K": 0.416, "300 K": 0.455, "400 K": 0.501, "500 K": 0.527, "600 K": 0.542}, "vibrational_entropy_at_300_k_j_per_k_and_mole_of_atoms": 20.1, "zero_point_energy_mev_per_atom": 63.6}, "vibrations": {"method": "Our sums over the same harmonic r²SCAN+rVV10 modes and Allen–Feldman diffusivities of our DFT code, with the cells pooled. A participation ratio is 1 where all atoms share a mode's energy equally.", "known_error": "They weren't checked against measurements. In four cells of various glasses, VASP's wavenumbers agreed within about 5 cm⁻¹ (root mean square). So small a cell describes the lowest band poorly, and overstates a localised mode's participation ratio.", "columns": ["per cent of the modes", "their mean diffusivity in mm²/s", "per cent of the conductivity at 300 K", "their mean participation ratio at Γ", "per cent of the infrared intensity at Γ, by the Born charges of every cell"], "by_wavenumber_per_cm": {"0 to 50": [1.2, 1.196, 4.6, 0.19, 0.1], "50 to 100": [6.0, 0.645, 12.0, 0.28, 1.1], "100 to 150": [9.8, 0.532, 16.0, 0.31, 1.9], "150 to 200": [10.0, 0.496, 14.7, 0.37, 4.5], "200 to 250": [9.6, 0.433, 11.9, 0.43, 8.2], "250 to 300": [9.4, 0.348, 8.9, 0.44, 12.6], "300 to 350": [8.5, 0.301, 6.7, 0.42, 16.7], "350 to 400": [8.4, 0.308, 6.3, 0.38, 18.1], "400 to 450": [8.5, 0.3, 5.7, 0.37, 13.6], "450 to 500": [7.5, 0.29, 4.5, 0.35, 9.6], "500 to 550": [6.2, 0.278, 3.3, 0.31, 5.2], "550 to 600": [4.6, 0.273, 2.2, 0.31, 3.4], "600 to 650": [3.5, 0.258, 1.4, 0.27, 1.9], "650 to 700": [3.3, 0.257, 1.2, 0.24, 1.4], "700 to 750": [2.7, 0.159, 0.6, 0.14, 1.0], "750 to 800": [0.8, 0.081, 0.1, 0.05, 0.5], "800 to 850": [0.1, 0.021, 0.0, 0.03, 0.1]}}, "dielectric_response": {"method": "Perturbation theory in r²SCAN+rVV10 by our DFT code, on a shifted 2×2×2 mesh, with the ions' part from the harmonic modes at Γ. One soft mode can dominate that part in a cell, so these are medians over every cell.", "known_error": "These weren't themselves checked against measurements. In 356 oxide cells both constants were a median 2% above those of a method in VASP, whose static constant erred by about 25% against measured oxides. That one was 1.6 to 1.8 times too high for five of nine films with much La or Zr, and only 0.4 to 0.6 of the four highest measured constants, those of Nb₂O₅, SrTa₂O₆, LaLuO₃ and a bismuth borate.", "electronic_dielectric_constant": 4.3, "static_dielectric_constant": 20.8, "mean_born_charges_e": {"O": -2.51, "Y": 3.85, "Zr": 4.92}}, "notes_on_the_results": {"remarks": ["2 of the 6 melts showed Bragg peaks at first, and ended amorphous only when cooled again, faster."]}, "run_times": ["r²SCAN+rVV10 relaxation, perturbation theory with a field and Allen–Feldman sums in our DFT code, 6 runs (99 atoms): 545 to 598 s each on 16 vCPUs (AMD EPYC)."]}